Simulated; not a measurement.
{"formula": "BiSc6O12", "space_group": "R-3", "property": "orbital make-up of the electronic states", "method": {"name": "r²SCAN, with Löwdin's projections of the states", "program": "our DFT code", "known_error": "In our tests on 61 crystals, our DFT code and VASP agreed within 0.05 eV on a centre and 1 point on a share nine times in ten, but another choice of orbitals often changes a share by 10 to 60% of itself, and typically moves a centre by 0.1 eV, or by 0.3 for an early metal's d and 0.7 for a metal's p."}, "notes": ["Our DFT code projects the states on free atoms' orbitals, made orthogonal by Löwdin's method, and our own script averages over energy, so counts and shares are approximate.", "A shell's centre is the mean energy of the middle 80% of its filled states, over all its element's atoms, and its marks are the means around their 10% and 90% points. Its count includes its share of the bonds, so a formally empty shell has one too.", "What a shell has below the lowest energy that is counted, as in the 2s bands of N, O and F, is left out, so its count can be short.", "Energies are from the Fermi level, and states are counted down to −12 eV, or −17 for Bi 6s. A shell may have gaps between its marks, so its centre is a mean and needn't be a level. Weight in a distant band can pull a mark far out, and the centre too.", "Densities of states are of both spins, and are converged to about 5%, except beside narrow peaks and in dips. Those at the Fermi level are averaged over about 0.1 eV, so beside a steep edge they take in its tail.", "The rest of the states lies in shells that aren't named, such as most elements' outer s, or in no orbital, as between the atoms. Most metals' empty p shells aren't projected on, so their neighbours' counts and shares take in part of that weight.", "The d shell of Sc is wide enough to take in part of the neighbours' states, so its weight in the filled states and at the Fermi level can be too high.", "These states are calculated without spin–orbit coupling, which would split Bi 6p.", "The remaining notes are on the crystal's structure and ground state.", "Without a U, r²SCAN can turn an insulating oxide or halide with moments into a metal.", "r²SCAN can give a metal moments that are too large, or that the real one lacks, and can choose the wrong order."], "caution": "The crystal's structure or ground state is in some doubt; see the notes after the results.", "values": {"filled_shells": {"Bi 6s": {"electrons_per_atom": 0.9, "centre_eV": -8.41, "lower_mark_eV": -8.5, "upper_mark_eV": -7.5}, "Bi 6p": {"electrons_per_atom": 1.1, "centre_eV": -3.98, "lower_mark_eV": -4.4, "upper_mark_eV": -2.0}, "Sc 3d": {"electrons_per_atom": 1.2, "centre_eV": -2.26, "lower_mark_eV": -3.7, "upper_mark_eV": -0.8}, "O 2p": {"electrons_per_atom": 4.9, "centre_eV": -1.81, "lower_mark_eV": -3.7, "upper_mark_eV": -0.4}}, "states_at_the_fermi_level_per_eV_per_atom": 0.38, "mean_states_per_eV_per_atom_in_ranges_from_the_fermi_level": {"−1.5 to 0 eV": 0.96, "−0.3 to 0 eV": 0.85, "0 to 0.3 eV": 0.18, "0 to 1.5 eV": 0.036}, "shares_at_the_fermi_level_percent": {"O 2p": 95, "Sc 3d": 3, "the rest": 2}, "states_at_the_fermi_level_per_eV_per_atom_of_its_element": {"Bi 6s": 0.004, "Bi 6p": 0.008, "Sc 3d": 0.031, "O 2p": 0.58}}, "structure": {"cell": {"a": 9.409, "c": 8.756}, "sites": [["Bi", "3a", 0, 0, 0], ["Sc", "18f", 0.0328, 0.2478, 0.642], ["O", "18f", 0.0246, 0.202, 0.8799], ["O", "18f", 0.0253, 0.2124, 0.3925]], "relaxed_in": "r²SCAN", "starting_structure": "a calculated one from the Alexandria database"}, "ground_state": {"method": "r²SCAN", "program": "our DFT code", "energy_above_hull_meV_per_atom": 73, "magnetic_order": "ferromagnetic", "kind_of_order_is_decided_in_this_method": false}, "notes_on_the_results": {"notes": ["Within 1.5 eV of the Fermi level the density of states, per eV and atom and averaged over about 0.1 eV, is highest (1.10) at −0.90 eV. Within 1.5 eV of the Fermi level it is lowest (0.000) at the upper end of that range.", "The remaining notes are on the crystal's structure and ground state.", "The magnetic order is undecided, since the lowest states are too close to rank with confidence.", "The ground state's Fermi level lies about 0.2 eV below a gap of about 2.8 eV, with 1 hole between them for every 19 atoms."]}, "run_times": {"this_property": ["Our DFT code, r²SCAN single point with density of states (19 atoms, 6×6×6 k-mesh, 11×11×11 k-mesh for the density of states, spin-polarised): 59 s on 16 vCPUs (AMD EPYC)."]}}